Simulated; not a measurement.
{"title": "Diffusion of Mn through RhSi, by Rh vacancies", "series": ["Guests in RhSi, on the Rh site", "Mn in silicides, on a metal's site"], "method": "Plane-wave PAW DFT in our DFT code, in a neutral periodic cell of the ideal crystal, of fixed size, at 0 K, with no zero-point energy or spin–orbit coupling. The learned potential PET-OMat-S 1.0 proposed starting structures, and gives none of the values. r²SCAN relaxed them with quicker settings: a 2×2×2 k-mesh, a smearing of 0.2 eV, coarser grids, larger cores for a host's late metals, and plane waves that fade out around 390 eV. r²SCAN's energies are single points at those structures, on a 6×6×5 mesh (interpolated from a coarser one) with that cutoff at 510 eV and a search for lower electronic and magnetic states, and are extrapolated from a smearing of 0.1 eV to none. PBEsol, RPBE and optB86b-vdW gave single points on the coarse mesh, with spin only where r²SCAN has moments and with those structures stretched to each one's own lattice, and take r²SCAN's correction for the mesh.", "search": "The potential found 15 forms and tried 86 paths between them. r²SCAN then made 15 relaxations, screened the saddles that could matter by single points, and made 18 climbing-image elastic bands, from bent starts. No saddle's vibrations were calculated. The search allows one vacancy, within 5.2 Å of the guest, and at most one host atom on a wrong site, so it leaves out clusters of vacancies. This is diffusion through the perfect lattice, while in a real film grain boundaries are often much faster.", "definitions": "The migration barrier is the highest saddle of the lowest path found on which the guest can travel without end, over the defect's lowest form. The pair has to travel as a whole, so the vacancy must also get round the guest, or leave it and come back. A binding energy is positive where the two attract. The activation energies are the highest saddle over the lone guest on its site, with and without the cost of making the vacancy, and hold at low temperature while few guests are paired. But where a vacancy costs less than the binding energy, most guests on these sites are paired in equilibrium, so the one with equilibrium vacancies counts from the pair, and equals the migration barrier. Clusters aren't allowed for. A guest that prefers another sort of site has to pay that difference too. A removed host atom goes to a reservoir at either of two limits. Each is where the host meets that pure element (face-centred cubic Rh; diamond-cubic Si) or, if that comes first, where the other element's vacancies cost nothing. Each method has its own limits, which are named as in r²SCAN. These are outer bounds, which ignore antisites, the host's other compounds and any that the guest would form. A relaxation volume is by how much the defect would swell the crystal at a fixed shape (which the bulk modulus also assumes), and directions are on the conventional cell's three axes.", "known_errors": "Against measurements, the main method's activation energies with equilibrium vacancies, taken at a pure element's chemical potential or midway between the two and not at these records' narrower limits, were 51% off on average (2.25 eV, and at worst 101% too high, for Mo in MoSi₂) for 10 cases in TiC, ZrC, NbC, NiAl, MoSi₂, TiSi₂, CoSi₂ and TiN, and 9 were too high. That misses our mark for the values. The other functionals erred alike. The cell's size and the search's limits explain a part. The rest, which wasn't tested, is probably that real samples are off stoichiometry, and diffuse by clusters of defects or along boundaries. So diffusion in a real film may be many decades faster. The barrier wasn't checked apart from the other terms. In tests, a final mesh 1.6 times as dense moved 9 barriers by 0.01 eV on average (0.4% of their size, and 0.03 eV at most), and 21 vacancies' formation energies by 0.03 eV on average (1.4% of their size, and 0.13 eV at most). Cells of twice the size moved 14 barriers by 0.09 eV on average (3.0% of their size, and 0.39 eV at most), and 12 vacancies' formation energies by 0.07 eV on average (2.3% of their size, and 0.29 eV at most). VASP in our DFT code's place moved 7 barriers by 0.01 eV on average (0.3% of their size, and 0.02 eV at most), and 4 vacancies' formation energies by 0.01 eV on average (0.3% of their size, and 0.02 eV at most). The search can miss a lower path or form. Of 53 routes that a test searched again, twice as hard and with other potentials, 4 ended with a saddle or a resting form over 0.1 eV lower, and 2 with one that much higher, by up to 23% of the barrier. Binding energies are less sure in proportion. The denser mesh moved 7 of them by 0.03 eV on average (9% of their size, and 0.06 eV at most), and the larger cells moved 10 by 0.04 eV (10%, and 0.14 eV at most).", "doubts": ["Some of these results are doubtful; see the notes after them."], "host": {"name": "RhSi", "structure": "MnP type", "space_group": "Pnma (62)", "r²SCAN lattice constants, Å": [5.545, 3.092, 6.376], "r²SCAN bulk modulus, GPa": 218, "supercell": "96 sites, at least 11.26 Å from their images", "formation energy, eV per atom": {"r²SCAN": -0.85, "PBEsol": -0.89, "RPBE": -0.79, "optB86b-vdW": -0.78}, "r²SCAN mean Bader charges, e": {"Rh": -0.81, "Si": 0.81}, "r²SCAN chemical potentials, in eV from the pure elements'": {"Rh-rich": {"Rh": 0.0, "Si": -1.69}, "Si-rich": {"Rh": -1.69, "Si": 0.0}}}, "values": {"migration barrier, eV": {"r²SCAN": 3.02, "PBEsol": 2.85, "RPBE": 2.6, "optB86b-vdW": 2.68}, "vacancy's formation energy, eV": {"against pure Rh": {"r²SCAN": 2.96, "PBEsol": 2.87, "RPBE": 2.72, "optB86b-vdW": 2.73}, "Rh-rich": {"r²SCAN": 2.96, "PBEsol": 2.87, "RPBE": 2.72, "optB86b-vdW": 2.73}, "Si-rich": {"r²SCAN": 1.27, "PBEsol": 1.1, "RPBE": 1.14, "optB86b-vdW": 1.16}}, "activation energy with equilibrium vacancies, eV": {"Rh-rich": {"r²SCAN": 5.77, "PBEsol": 5.58, "RPBE": 5.17, "optB86b-vdW": 5.28}, "Si-rich": {"r²SCAN": 4.08, "PBEsol": 3.81, "RPBE": 3.59, "optB86b-vdW": 3.71}}, "binding energy of the lowest pair, eV": {"r²SCAN": 0.21, "PBEsol": 0.14, "RPBE": 0.14, "optB86b-vdW": 0.13}, "activation energy at a fixed concentration of vacancies, eV": {"r²SCAN": 2.81, "PBEsol": 2.71, "RPBE": 2.45, "optB86b-vdW": 2.55}, "r²SCAN binding energy of a pair 4.48 Å apart, partly with the quicker settings, eV": 0.07, "the path's highest hop that moves the guest": {"in which": "the guest moves 2.97 Å", "its top over the lowest pair, eV": {"r²SCAN": 2.06, "PBEsol": 2.44, "RPBE": 2.05, "optB86b-vdW": 2.2}}, "directions": "That barrier is for travel along [0 1 0] or any equivalent. A vacancy that goes further than 5.2 Å from the guest wasn't tried, and might open more directions at that barrier.", "migration barrier within the (0 0 1) plane or any equivalent (an upper bound), eV": {"r²SCAN": 3.28, "PBEsol": 2.98, "RPBE": 2.79, "optB86b-vdW": 2.87}, "migration barrier in all three dimensions (an upper bound), eV": {"r²SCAN": 3.49, "PBEsol": 3.69, "RPBE": 3.18, "optB86b-vdW": 3.37}, "agreement": "r²SCAN, PBEsol, RPBE and optB86b-vdW put the migration barrier from 2.60 to 3.02 eV, a spread of 14% of r²SCAN's value."}, "rates": {"about": "Each is log₁₀ of a rate in s⁻¹, as ν exp(−E/kT) with that functional's energy. ν is 3.6 THz, the frequency in a sine-shaped well of the limiting hop's r²SCAN height, length and mass. That leaves out the entropy and the number of equivalent hops, which can add two or more decades, and an error of 0.1 eV is 0.75 decades at 400 °C.", "one pair's passages over the highest saddle": {"100 °C": {"r²SCAN": -28.2, "PBEsol": -26.0, "RPBE": -22.5, "optB86b-vdW": -23.6}, "400 °C": {"r²SCAN": -10.0, "PBEsol": -8.8, "RPBE": -6.9, "optB86b-vdW": -7.5}, "800 °C": {"r²SCAN": -1.6, "PBEsol": -0.8, "RPBE": 0.4, "optB86b-vdW": -0.0}}}, "the lowest form, in r²SCAN": {"form": "The guest is on a site of Rh, 0.01 Å from its centre. Empty site: Rh (4.1 Å from the guest).", "guest's nearest atoms' distances, Å": {"Si": [2.43, 2.44, 2.49, 2.54, 2.55, 2.56], "Rh": [2.74, 2.81, 2.95, 2.95, 3.1, 3.12]}, "guest's Bader charge, e": 0.61, "guest's Bader volume, Å³": 11.0, "guest's moment, μB": 3.19, "relaxation volume, Å³": -4.3, "atoms around the guest (x y z from it, Å)": "Si -1.04 -1.56 1.55; Si -1.05 1.53 1.58; Si -1.82 0.00 -1.69; Si 0.93 0.11 2.36; Si 1.75 -1.61 -0.93; Si 1.76 1.61 -0.93; Rh 2.68 0.00 0.59; Rh -2.75 0.01 0.59; Rh -0.04 1.52 -2.53; Rh -0.04 -1.50 -2.54; Rh -0.01 3.10 0.03; Rh -0.01 -3.12 0.01"}, "the highest saddle, in r²SCAN": {"on a hop in which": "an atom of Rh moves 3.15 Å", "that atom's nearest atoms' distances, Å": {"Si": [2.22, 2.28, 2.48, 2.48], "Mn": [2.58]}, "guest's nearest atoms' distances, Å": {"Si": [2.35, 2.35, 2.4, 2.47, 2.47, 2.57], "Rh": [2.58, 2.75, 2.79]}, "guest's Bader charge, e": 0.4, "guest's Bader volume, Å³": 10.9, "guest's moment, μB": 2.63, "relaxation volume, Å³": 1.9, "atoms around the guest (x y z from it, Å)": "Si -1.02 -1.56 1.43; Si -1.02 1.56 1.43; Si 0.99 0.00 2.19; Si 1.60 -1.49 -1.17; Si 1.60 1.49 -1.17; Si -1.92 0.00 -1.71; Rh 0.19 0.00 -2.58; Rh 2.71 0.00 0.43; Rh -2.75 0.00 0.48; Rh 0.02 -3.11 -0.15; Rh 0.02 3.11 -0.15"}, "path": {"about": "Energies here are r²SCAN's with the quicker settings, over form A, which is the lowest with the final ones. These hops can be repeated without end, and each round advances the guest by 1.55 Å along [0 1 0] on average.", "forms": {"A": {"energy, eV": 0.0, "form": "The guest is on a site of Rh, 0.01 Å from its centre. Empty site: Rh (4.1 Å from the guest)."}, "B": {"energy, eV": 0.34, "form": "The guest is on a site of Rh, 0.03 Å from its centre. Empty site: Rh (3.0 Å from the guest)."}}, "hops": [{"from": "B", "to": "B", "in which": "an atom of Rh moves 3.15 Å", "top, eV": 3.02}, {"from": "B", "to": "B", "in which": "the guest moves 2.97 Å", "top, eV": 2.02}]}, "notes_on_the_results": {"doubts": ["A host atom's hop limits the path, and atoms can take wrong sites well under its top. Cycles with two host atoms on wrong sites weren't tried, so the barrier is an upper bound."]}, "run_times": ["r²SCAN relaxation of the perfect supercell, in our DFT code (96 atoms): 36 s on 16 vCPUs (AMD EPYC).", "r²SCAN single points at the full cutoff, on the fine mesh with a search for lower electronic states, and on the coarse mesh, in our DFT code, 13 runs (95 to 96 atoms): 25 to 72 s each on one H100.", "single points in PBEsol, RPBE, optB86b-vdW, in our DFT code, 4 runs (95 to 96 atoms): 10 to 164 s each on one H100.", "relaxations of a reference crystal or molecule in each functional, in our DFT code, 8 runs (1 to 8 atoms): 6 to 96 s each on 8 vCPUs (AMD EPYC, AMD EPYC 9755).", "a search for forms and paths with the learned potential PET-OMat-S 1.0, which only proposes structures (95 atoms): 929 s on 8 vCPUs (AMD EPYC).", "a stretch of the search for the lowest path, which is many r²SCAN relaxations and elastic bands, in our DFT code (95 atoms): 515 s on one H100.", "a search for single sites' forms with the learned potential PET-OMat-S 1.0, which only proposes structures, 2 runs (95 to 96 atoms): 42 to 259 s each on 4 vCPUs (AMD EPYC, Intel Xeon).", "r²SCAN relaxations of one site, in our DFT code, 2 runs (95 to 96 atoms): 76 to 209 s each on 8 vCPUs (AMD EPYC, Intel Xeon 6975P-C)."]}